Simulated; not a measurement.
{"formula": "CuGeAsS", "space_group": "R3m", "property": "Seebeck coefficient against doping and temperature", "of": {"carriers": "holes"}, "method": {"name": "Boltzmann equation at a constant relaxation time, on r²SCAN's bands with spin–orbit coupling", "program": "The DFT code and BoltzTraP2 26.3.1", "known_error": "In our tests on six undoped semimetals at 300 K, it had the wrong sign in four, and missed the measured coefficients by 9 to 177 μV/K. In later tests with the DFT code on ScAs and WSi₂, whose bands overlap by over 1 eV, it had the right signs, and missed their small coefficients by up to 7 μV/K. In our tests on 18 doped crystals with gaps under 1 eV in r²SCAN, it missed 76 measured coefficients by 24 μV/K in the median, and nine in ten by under 100."}, "notes": ["BoltzTraP2 interpolated the bands from 541 k-points that symmetry leaves distinct, and misses further points near the edges by about 1 meV.", "Each mass is that of one parabolic band with as many holes and the same conductivity or Seebeck coefficient. Those are of the holes alone, and count the undoped crystal's own among them.", "The values without an axis are for grains of all orientations side by side.", "While one sign of carrier conducts, the coefficient depends on how the relaxation time changes with energy, and not on its length. The second set of values has scattering in proportion to the density of states, which in doped crystals missed measurements by more, nearly always falling short, and sometimes had the wrong sign. Among undoped semimetals it had the measured sign in CoSi, NbP, NbAs, TaAs and ScAs, but on r²SCAN's bands not in Fe₂VAl.", "Doping only moves the Fermi level in the static crystal's bands, which is crude at 10²¹ per cm³. Phonon drag and polarons are left out, and whether the crystal can be so doped or so heated isn't calculated.", "The remaining notes are on the crystal's structure and ground state.", "r²SCAN puts Cu's and Ag's filled d levels too high, so such a compound's gap is typically 0.6 to 1.1 eV too narrow, and can close."], "caution": "Some of these results are doubtful; see the notes after them.", "structure": {"cell": {"a": 3.843, "c": 18.811}, "sites": [["Cu", "3a", 0, 0, 0], ["Ge", "3a", 0, 0, 0.4823], ["As", "3a", 0, 0, 0.8728], ["S", "3a", 0, 0, 0.3642]], "relaxed_in": "r²SCAN", "starting_structure": "a calculated one from the Alexandria database"}, "values": {"net_doping_per_cm3": [1e+18, 1e+19, 1e+20, 1e+21], "seebeck_coefficient_microvolt_per_K": {"300 K": [-68, -51, 83, 38], "600 K": [-75, -68, 16, 73], "900 K": [-81, -77, -32, 94]}, "seebeck_coefficient_with_scattering_by_density_of_states_microvolt_per_K": {"300 K": [-88, -83, 12, 10], "600 K": [-91, -90, -61, 25], "900 K": [-90, -90, -81, 22]}, "seebeck_coefficient_by_axis_microvolt_per_K": {"a": {"300 K": [-54, -36, 89, 40], "600 K": [-63, -55, 33, 76], "900 K": [-69, -65, -16, 99]}, "c": {"300 K": [-109, -101, 50, 27], "600 K": [-116, -113, -52, 50], "900 K": [-120, -118, -95, 59]}}, "conductivity_over_relaxation_time_1e18_per_ohm_m_s": {"300 K": [4.7, 4.4, 5.6, 37], "600 K": [10, 10, 9.5, 35], "900 K": [18, 17, 16, 34]}, "conductivity_over_relaxation_time_by_axis_1e18_per_ohm_m_s": {"a": {"300 K": [5.3, 5.0, 6.9, 48], "600 K": [12, 12, 11, 46], "900 K": [21, 20, 19, 45]}, "c": {"300 K": [3.5, 3.2, 2.8, 14], "600 K": [7.4, 7.2, 5.7, 13], "900 K": [12, 12, 9.9, 12]}}, "undoped_seebeck_coefficient_microvolt_per_K": {"300 K": -70, "600 K": -76, "900 K": -81}, "undoped_seebeck_coefficient_with_scattering_by_density_of_states_microvolt_per_K": {"300 K": -88, "600 K": -92, "900 K": -90}, "undoped_seebeck_coefficient_by_axis_microvolt_per_K": {"a": {"300 K": -56, "600 K": -64, "900 K": -70}, "c": {"300 K": -110, "600 K": -117, "900 K": -120}}, "undoped_conductivity_over_relaxation_time_1e18_per_ohm_m_s": {"300 K": 4.7, "600 K": 10, "900 K": 18}, "undoped_conductivity_over_relaxation_time_by_axis_1e18_per_ohm_m_s": {"a": {"300 K": 5.3, "600 K": 12, "900 K": 21}, "c": {"300 K": 3.5, "600 K": 7.5, "900 K": 12}}, "undoped_carriers_of_each_sign_per_cm3": {"300 K": 2.7e+19, "600 K": 6.5e+19, "900 K": 1.2e+20}, "fermi_level_below_the_valence_band_top_eV": {"300 K": [0.01, 0.01, 0.06, 0.27], "600 K": [0.0, 0.0, 0.04, 0.26], "900 K": [-0.01, -0.01, 0.02, 0.24]}, "conductivity_mass_in_electron_masses": {"300 K": [0.57, 0.57, 0.59, 0.76], "600 K": [0.63, 0.63, 0.65, 0.8], "900 K": [0.71, 0.71, 0.72, 0.85]}, "seebeck_mass_in_electron_masses": {"300 K": [1.1, 1.1, 1.1, 1.3], "600 K": [1.2, 1.2, 1.2, 1.3], "900 K": [1.2, 1.2, 1.2, 1.3]}, "highest_power_factor_over_relaxation_time_1e10_W_per_m_K2_s": {"300 K": 7.5, "600 K": 20, "900 K": 30}, "doping_at_that_power_factor_per_cm3": {"300 K": 3e+20, "600 K": 7e+20, "900 K": 1e+21}, "seebeck_coefficient_at_that_power_factor_microvolt_per_K": {"300 K": 76, "600 K": 87, "900 K": 94}, "overlap_of_these_bands_eV": 0.03}, "ground_state": {"method": "r²SCAN", "program": "dft", "energy_above_hull_meV_per_atom": 0, "magnetic_order": "none"}, "notes_on_the_results": {"notes": ["The undoped crystal's own electrons and holes change the coefficient by 10 μV/K or more up to 10²⁰ per cm³ at 300 K, up to 10²⁰ at 600 K and up to 10²¹ at 900 K, and the second set's often at heavier doping and lower temperature too. Those values, of which some even have their sign reversed, hang on the overlap, and on giving electrons and holes the same relaxation time. r²SCAN can close a real gap. HSE06 gives these bands a gap of 0.40 eV.", "The bands have an overlap of 0.03 eV, against a gap or overlap of under 0.05 eV without spin–orbit coupling. A narrow gap or an overlap can change much with the method, and these results with it.", "Within 0.3 eV of their top, the valence bands have maxima at Γ (one valley).", "If the real crystal has a gap, even HSE06 may leave it too narrow or closed, since the structure was relaxed without one, which can move the bonds that set it.", "The undoped values hang on the overlap, and the coefficient above all on the assumption that electrons and holes have the same relaxation time.", "The highest power factor is sought among the dopings of 10¹⁷ to 10²¹ per cm³ that give the coefficient the carriers' own sign, and leave the Fermi level within 0.5 eV of the overlap. At 900 K it is still rising at one of those limits. At 300, 600 and 900 K its coefficient is under 100 μV/K in size, so the carriers' own conduction of heat would leave a poor thermoelectric."]}, "run_times": {"this_property": ["r²SCAN+SOC single point with band energies, 4 runs (4 atoms, 864 k-points): from 11 s (bands at 58 k-points) to 42 s (bands at 210 k-points) on 16 vCPUs, summing to 87 s.", "BoltzTraP2, band interpolation and Boltzmann transport (4 atoms, 10 bands, 541 irreducible k-points): 31 s on 4 vCPUs (Intel Xeon).", "BoltzTraP2, band interpolation and search for valleys (4 atoms, 10 bands, 541 irreducible k-points): 30 s on 4 vCPUs (Intel Xeon).", "Together these used 27 vCPU-minutes."]}}